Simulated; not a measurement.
{"formula": "GaGeO3", "space_group": "P-31m", "property": "orbital make-up of the electronic states", "method": {"name": "r²SCAN, with Löwdin's projections of the states", "program": "our DFT code", "known_error": "In our tests on 61 crystals, our DFT code and VASP agreed within 0.05 eV on a centre and 1 point on a share nine times in ten, but another choice of orbitals often changes a share by 10 to 60% of itself, and typically moves a centre by 0.1 eV, or by 0.3 for an early metal's d and 0.7 for a metal's p."}, "notes": ["Our DFT code projects the states on free atoms' orbitals, made orthogonal by Löwdin's method, and our own script averages over energy, so counts and shares are approximate.", "A shell's centre is the mean energy of the middle 80% of its filled states, over all its element's atoms, and its marks are the means around their 10% and 90% points. Its count includes its share of the bonds, so a formally empty shell has one too.", "What a shell has below the lowest energy that is counted, as in the 2s bands of N, O and F, is left out, so its count can be short.", "Energies are from the valence-band top, and states are counted down to −12 eV, or −17 for Ga 4s and Ge 4s. A shell may have gaps between its marks, so its centre is a mean and needn't be a level. Weight in a distant band can pull a mark far out, and the centre too.", "The shares of the highest filled and the lowest empty state are means over any states that are degenerate with them. Those within 0.3 eV can differ, since a flatter band nearby can outweigh that state.", "The rest of the states lies in shells that aren't named, such as most elements' outer s, or in no orbital, as between the atoms.", "The remaining notes are on the crystal's structure and ground state.", "The gap in r²SCAN is typically 20 to 30% too narrow, by our tests."], "structure": {"cell": {"a": 4.956, "c": 5.845}, "sites": [["Ga", "2c", "1/3", "2/3", 0], ["Ge", "2e", 0, 0, 0.2933], ["O", "6k", 0.3378, 0, 0.1868]], "relaxed_in": "r²SCAN", "starting_structure": "a calculated one from the Alexandria database"}, "values": {"filled_shells": {"Ga 4s": {"electrons_per_atom": 0.5, "centre_eV": -6.25, "lower_mark_eV": -8.3, "upper_mark_eV": -3.7}, "Ga 4p": {"electrons_per_atom": 0.7, "centre_eV": -4.25, "lower_mark_eV": -6.9, "upper_mark_eV": -2.1}, "Ge 4s": {"electrons_per_atom": 0.8, "centre_eV": -7.49, "lower_mark_eV": -9.5, "upper_mark_eV": -2.4}, "Ge 4p": {"electrons_per_atom": 1.3, "centre_eV": -4.03, "lower_mark_eV": -7.0, "upper_mark_eV": -1.4}, "O 2p": {"electrons_per_atom": 5.0, "centre_eV": -2.93, "lower_mark_eV": -6.4, "upper_mark_eV": -1.0}}, "shares_within_0.3_eV_of_the_valence_band_top_percent": {"O 2p": 77, "Ge 4p": 11, "Ge 4s": 7, "Ga 4p": 1, "the rest": 4}, "shares_within_0.3_eV_of_the_conduction_band_bottom_percent": {"Ge 4s": 40, "Ga 4s": 24, "O 2p": 12, "Ga 4p": 1, "Ge 4p": 1, "the rest": 22}, "shares_of_the_highest_filled_state_percent": {"O 2p": 77, "Ge 4p": 12, "Ge 4s": 7, "the rest": 4}, "shares_of_the_lowest_empty_state_percent": {"Ge 4s": 42, "Ga 4s": 27, "O 2p": 9, "the rest": 23}}, "ground_state": {"method": "r²SCAN", "program": "our DFT code", "energy_above_hull_meV_per_atom": 44, "magnetic_order": "none"}, "run_times": {"this_property": ["Our DFT code, r²SCAN single point with density of states (10 atoms, 180 k-points, 1,690-point k-mesh for the density of states): 6 s on 16 vCPUs (AMD EPYC)."]}}